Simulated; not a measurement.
{"formula": "Ca3LaAl8", "space_group": "R3m", "property": "Bader charges", "method": {"name": "r²SCAN, with Bader's analysis of the density", "program": "our DFT code", "known_error": "In our tests on over 100 crystals, our DFT code's and VASP's mean charges of an element differed by 0.01 e in the median, and by about 0.3 e at most, in perchlorates, where our DFT code's match a calculation with all the electrons."}, "notes": ["Sites are numbered by element in the order of the structure's list, and are given only where an element's atoms differ by 0.05 e or more.", "A Bader charge is not an oxidation state: in a salt it's usually smaller, and in an alloy it also counts how the atoms share the space.", "Our own script averages the atoms' charges, and gives any maximum of the density on a bond between two like atoms of a non-metal or metalloid to those atoms.", "Electrons between the atoms, as in an electride, count as an atom's unless the density has a maximum there."], "values": {"mean_charges_e": {"Ca": 1.27, "La": 1.09, "Al": -0.61}, "charges_of_unlike_sites_e": {"Al1": -0.56, "Al2": -0.68, "Al3": -0.59, "Al4": -0.63}, "mean_basin_volumes_Å3": {"Ca": 14.6, "La": 24.2, "Al": 23.8}}, "structure": {"cell": {"a": 5.673, "c": 27.807}, "sites": [["Ca", "3a", 0, 0, 0], ["Ca", "3a", 0, 0, 0.124], ["Ca", "3a", 0, 0, 0.4984], ["La", "3a", 0, 0, 0.6244], ["Al", "3a", 0, 0, 0.3118], ["Al", "3a", 0, 0, 0.8115], ["Al", "9b", 0.1664, 0.8336, 0.8945], ["Al", "9b", 0.1671, 0.8329, 0.3955]], "relaxed_in": "r²SCAN", "starting_structure": "a calculated one from the Alexandria database"}, "ground_state": {"method": "r²SCAN", "program": "our DFT code", "energy_above_hull_meV_per_atom": 4, "magnetic_order": "none"}, "run_times": {"this_property": ["Our DFT code, r²SCAN single point with Bader charges (12 atoms, 392 k-points): 30 s on 4 vCPUs (AMD EPYC)."]}}